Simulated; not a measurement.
{"material": "amorphous Ti₈₄Ga₁₆ oxide", "family": "optical oxide films and glasses", "design": {"base": "Ti", "second": "Ga", "second_percent": 16, "third": null, "third_percent": 0, "fourth": null, "fourth_percent": 0}, "nominal_atomic_percent": {"Ga": 5.48, "O": 65.75, "Ti": 28.77}, "method": "One cell of this glass, which learned potentials quenched from the melt and DFT then relaxed. One cell's values scatter about the glass's. Springs kept the hot anions from pairing. So fast a quench leaves more disorder than a real glass has, and the composition may really crystallise or unmix. VASP then calculated the cells in r²SCAN+rVV10 at one k-point, without spin. A cell counts as relaxed if no force is over 0.15 eV/Å. A learned potential proposes how the ions follow a strain or a field, and directions in which it slides are pinned. That can leave one cell's modulus a fifth too high. The moduli are Voigt's averages, an upper bound. Neighbours are counted within 1.32 times the cation's usual distance to its three nearest anions, and their means are over the cations. The mean bond length averages each kind of bond's median. The formation energy is from the elements' crystals and molecules, whose runs had their own cutoff and k-meshes, with no correction. The electrons' responses are plain r²SCAN's. The spectrum is of independent electrons on a finer mesh, with the empty bands raised by HSE06's shift. Tauc's line is fitted where α is 30,000 to 200,000 per cm, and no gap is given where it ends well below the cells' lowest transitions. The index is at 633 nm, from ε∞ in a finite field, with that spectrum's dispersion.", "check_against_measurements": {"summary": "Against measurements on dense films and bulk glasses of oxides and oxynitrides, this method's mean error, and its root-mean-square error in a change, were: density 1% low and 5% (45 cases); Young's modulus 18% low and 21% (29 cases); index 1% high and 3% (34 cases); dielectric constant κ 3% low and 37% (76 cases); Tauc gap 13% low and 23% (31 cases, and 1 with no value). Over amorphous materials of all sorts, they were 1% high and 2% for 50 bond lengths, and 1% high and 13% for 53 coordination numbers. No formation energy or thermal conductivity was compared.", "properties": {"density": {"bar": "met", "least_change_taken_as_resolved": "12%"}, "Young's modulus": {"bar": "missed, with an error in a change of 21% (23% among films), against a bar of 11% and 64% for predicting no change", "least_change_taken_as_resolved": "26%"}, "refractive index": {"bar": "missed, with an error in a change of 4.1% among films, against a bar of 3.5% and 19% for predicting no change", "least_change_taken_as_resolved": "7%"}, "dielectric constant κ": {"bar": "missed, with an error in a change of 37% (45% among films), against a bar of 15% and 90% for predicting no change", "least_change_taken_as_resolved": "57%"}, "Tauc gap": {"bar": "missed, with an error in a change of 23%, against a bar of 9% and 39% for predicting no change", "least_change_taken_as_resolved": "26%"}, "mean bond length": {"bar": "missed, with an error in a change of 2.7% among films, against a bar of 2% and 22% for predicting no change", "least_change_taken_as_resolved": "4%"}, "mean coordination number": {"bar": "missed, with an error in a change of 13% (15% among films), against a bar of 10% and 69% for predicting no change", "least_change_taken_as_resolved": "17%"}}}, "atoms_in_the_cell": {"Ga": 6, "O": 67, "Ti": 29}, "density_g_per_cm3": 4.037, "youngs_modulus_gpa": 111.66, "mean_coordination": 5.4, "mean_bond_length_angstrom": 1.92, "formation_energy_ev_per_atom": -3.097, "bulk_modulus_gpa": 81.193, "shear_modulus_gpa": 43.933, "failures": [], "structure_from_the_learned_potential": {"cubic_cell_side_angstrom": 10.571, "positions_angstrom": {"Ga": [[1.322, 2.016, 6.625], [6.438, 7.325, 4.786], [2.271, 10.402, 5.013], [1.129, 8.501, 7.374], [7.132, 1.341, 4.938], [7.456, 4.44, 5.94]], "O": [[0.373, 7.486, 2.521], [2.105, 2.557, 8.29], [5.379, 9.553, 6.774], [8.738, 3.778, 10.362], [2.016, 7.761, 8.916], [7.916, 10.123, 5.485], [2.725, 2.65, 4.113], [8.827, 1.902, 4.553], [4.645, 6.895, 8.075], [0.951, 8.973, 4.49], [2.591, 9.319, 6.54], [4.375, 3.559, 6.527], [0.105, 4.494, 8.415], [8.322, 7.231, 1.925], [5.667, 3.431, 9.128], [3.213, 10.147, 3.463], [3.11, 1.186, 6.172], [3.202, 7.603, 2.891], [8.921, 5.233, 6.71], [7.408, 5.766, 4.379], [10.293, 5.383, 1.596], [4.68, 1.358, 8.352], [0.731, 6.86, 6.721], [2.136, 0.664, 0.069], [7.752, 6.007, 9.093], [2.771, 5.394, 5.31], [6.322, 8.562, 3.41], [1.044, 9.973, 8.65], [4.489, 1.522, 1.565], [3.075, 4.974, 8.14], [6.688, 3.269, 4.768], [9.927, 9.313, 6.942], [4.718, 6.802, 5.235], [1.714, 8.536, 0.817], [9.868, 7.321, 10.221], [7.959, 0.33, 8.442], [3.897, 6.753, 0.313], [1.686, 5.578, 10.339], [5.377, 6.154, 2.739], [9.186, 1.756, 1.726], [2.323, 5.065, 2.8], [0.647, 3.022, 0.339], [6.142, 5.362, 6.863], [10.486, 5.392, 4.429], [0.969, 3.638, 5.875], [6.963, 0.223, 2.268], [0.297, 3.007, 2.958], [9.275, 10.126, 3.41], [10.321, 1.618, 7.558], [3.876, 9.601, 9.069], [0.84, 0.193, 2.336], [8.894, 7.813, 4.267], [6.352, 7.309, 0.406], [6.52, 1.237, 6.704], [4.659, 4.196, 3.892], [5.354, 1.12, 4.254], [4.657, 9.368, 1.333], [8.323, 4.416, 2.634], [7.314, 8.476, 8.77], [6.67, 1.531, 10.392], [3.455, 3.392, 10.233], [9.844, 0.5, 10.268], [0.7, 0.891, 5.101], [7.144, 7.794, 6.446], [7.831, 3.254, 7.72], [8.204, 9.366, 0.729], [6.016, 3.836, 1.489]], "Ti": [[0.614, 6.869, 0.713], [0.139, 5.266, 6.379], [10.17, 1.336, 3.614], [6.35, 4.559, 3.154], [1.45, 4.046, 3.984], [7.964, 8.947, 2.663], [7.992, 7.7, 10.37], [4.318, 2.592, 4.874], [2.319, 9.575, 9.936], [5.145, 2.787, 0.38], [9.519, 3.697, 1.446], [7.168, 9.717, 7.096], [3.645, 5.967, 3.72], [9.882, 0.185, 8.364], [7.961, 0.662, 0.776], [6.512, 6.885, 7.958], [1.734, 8.776, 2.736], [3.165, 6.472, 9.296], [9.283, 6.135, 3.155], [4.946, 7.576, 1.509], [4.189, 5.529, 6.573], [6.7, 1.911, 8.37], [1.551, 3.86, 9.601], [0.599, 1.151, 0.822], [4.861, 0.119, 2.576], [3.955, 3.058, 8.346], [9.709, 9.219, 5.017], [3.964, 10.354, 7.425], [8.815, 4.499, 8.704]]}}, "structure_relaxed_by_dft": {"cubic_cell_side_angstrom": 10.579, "positions_angstrom": {"Ga": [[1.307, 2.015, 6.632], [6.454, 7.336, 4.794], [2.268, 10.416, 5.013], [1.125, 8.505, 7.389], [7.13, 1.344, 4.934], [7.477, 4.436, 5.947]], "O": [[0.396, 7.467, 2.554], [2.099, 2.546, 8.302], [5.381, 9.562, 6.782], [8.747, 3.767, 10.374], [2.041, 7.756, 8.916], [7.908, 10.129, 5.484], [2.727, 2.655, 4.093], [8.842, 1.886, 4.578], [4.67, 6.891, 8.09], [0.946, 9.002, 4.488], [2.58, 9.354, 6.56], [4.373, 3.563, 6.53], [0.105, 4.492, 8.431], [8.372, 7.259, 1.924], [5.659, 3.436, 9.12], [3.211, 10.162, 3.451], [3.123, 1.202, 6.17], [3.215, 7.611, 2.904], [8.934, 5.251, 6.724], [7.432, 5.776, 4.376], [10.308, 5.376, 1.609], [4.68, 1.357, 8.38], [0.727, 6.871, 6.721], [2.148, 0.65, 0.056], [7.772, 6.009, 9.108], [2.774, 5.397, 5.313], [6.327, 8.562, 3.402], [1.013, 9.951, 8.693], [4.486, 1.521, 1.538], [3.076, 4.977, 8.137], [6.715, 3.274, 4.755], [9.939, 9.329, 6.934], [4.73, 6.806, 5.245], [1.709, 8.531, 0.831], [9.889, 7.325, 10.248], [7.953, 0.326, 8.42], [3.905, 6.777, 0.318], [1.695, 5.579, 10.352], [5.388, 6.156, 2.75], [9.184, 1.762, 1.738], [2.333, 5.077, 2.799], [0.649, 3.017, 0.342], [6.154, 5.365, 6.866], [10.494, 5.396, 4.436], [0.972, 3.643, 5.878], [6.959, 0.223, 2.259], [0.285, 3.02, 2.971], [9.274, 10.127, 3.396], [10.316, 1.612, 7.574], [3.873, 9.605, 9.072], [0.825, 0.213, 2.33], [8.9, 7.819, 4.282], [6.378, 7.297, 0.434], [6.5, 1.267, 6.698], [4.67, 4.208, 3.922], [5.352, 1.127, 4.232], [4.667, 9.372, 1.329], [8.317, 4.428, 2.624], [7.317, 8.474, 8.787], [6.688, 1.55, 10.388], [3.448, 3.411, 10.229], [9.83, 0.521, 10.27], [0.705, 0.911, 5.098], [7.164, 7.799, 6.458], [7.845, 3.257, 7.723], [8.207, 9.382, 0.715], [6.003, 3.83, 1.494]], "Ti": [[0.627, 6.848, 0.743], [0.14, 5.271, 6.381], [10.173, 1.344, 3.604], [6.358, 4.558, 3.158], [1.452, 4.061, 3.983], [7.96, 8.981, 2.647], [8.016, 7.695, 10.395], [4.301, 2.581, 4.88], [2.32, 9.559, 9.955], [5.139, 2.793, 0.366], [9.525, 3.697, 1.456], [7.166, 9.707, 7.097], [3.659, 5.966, 3.734], [9.867, 0.175, 8.375], [7.968, 0.675, 0.77], [6.534, 6.89, 7.975], [1.742, 8.765, 2.746], [3.185, 6.466, 9.304], [9.28, 6.15, 3.171], [4.963, 7.58, 1.521], [4.208, 5.528, 6.578], [6.698, 1.924, 8.366], [1.549, 3.866, 9.612], [0.608, 1.145, 0.8], [4.847, 0.122, 2.561], [3.939, 3.05, 8.336], [9.702, 9.231, 5.018], [3.97, 10.378, 7.441], [8.826, 4.498, 8.719]]}}, "run_times": ["melt and quench on the learned potential PET-MAD-S 1.6 (with VASP's single points, to correct its pressure), 6 runs (97 to 102 atoms): 6,179 to 6,649 s each on 4 vCPUs (AMD EPYC).", "r²SCAN+rVV10 relaxation in VASP, 6 runs (97 to 102 atoms): 513 to 5,658 s each on 16 vCPUs (AMD EPYC, Intel Xeon).", "r²SCAN response to a field in VASP, 4 runs (97 to 102 atoms): 791 to 1,255 s each on 16 vCPUs (AMD EPYC, Intel Xeon).", "r²SCAN+rVV10 force constants in VASP, 4 runs (97 to 102 atoms): 527 to 2,690 s each on 16 vCPUs (AMD EPYC, Intel Xeon).", "r²SCAN+rVV10 elastic constants in VASP, 6 runs (97 to 102 atoms): 1,153 to 4,804 s each on 16 vCPUs (AMD EPYC, Intel Xeon).", "HSE06 levels in VASP, 4 runs (97 to 102 atoms): 161 to 272 s each on 16 vCPUs (AMD EPYC, Intel Xeon).", "r²SCAN optical spectrum in VASP, 4 runs (97 to 102 atoms): 469 to 537 s each on 16 vCPUs (AMD EPYC)."]}